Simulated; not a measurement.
{"formula": "ZrS2", "space_group": "P-3m1", "property": "self-trapping of a carrier as a small polaron", "of": {"carrier": "hole"}, "method": {"name": "r²SCAN+rVV10 supercell at one k-point, searched from several distortions in PBEsol, with the carrier's self-interaction avoided by taking its energy from an orbital of the distorted, neutral cell and its forces from a run with a twentieth of it", "program": "VASP 6.6.1, with our DFT code for the permittivities", "known_error": "In 34 cases in oxides and halides, of which only three were free holes, it agreed with measurement on whether a carrier traps itself."}, "notes": ["A starting distortion around a single atom was calculated for S, and for no other element.", "The remaining notes are on the crystal's structure and ground state.", "The gap in r²SCAN+rVV10 is typically 20 to 30% too narrow, by our tests."], "structure": {"cell": {"a": 3.674, "c": 5.862}, "sites": [["Zr", "1a", 0, 0, 0], ["S", "2d", "1/3", "2/3", 0.2461]], "relaxed_in": "r²SCAN+rVV10", "starting_structure": "a calculated one from the Materials Project"}, "values": {"trapping_energy_eV": 0.0}, "ground_state": {"method": "r²SCAN+rVV10", "program": "our DFT code", "energy_above_hull_meV_per_atom": 0, "magnetic_order": "none"}, "notes_on_the_results": {"notes": ["The supercell has 54 atoms, and its images lie 11.0 Å apart. In that cell, at one mean-value k-point, away from Γ, VASP relaxed three starting distortions with PBEsol, in which none bound the hole, and then the likeliest of them with r²SCAN+rVV10. In r²SCAN+rVV10, at that k-point, the undistorted cell's highest filled orbital is 96% on S, counting only what lies within spheres about the atoms.", "No self-trapped hole was found. From the likeliest starting structure it spread too far to count as localised in both functionals, even when the forces that it exerts on the atoms were artificially increased. So the trapping energy is given as 0. A large polaron, wider than the cell, isn't ruled out."]}, "run_times": {"this_property": ["Our DFT code, r²SCAN single point, 2 runs (3 atoms): 5 s (144 k-points) and 6 s (700 k-points) on 4 vCPUs (AMD EPYC).", "Our DFT code, r²SCAN single point with band energies, 2 runs (3 atoms, 144 k-points): 3 s (bands at 41 k-points) and 6 s (bands at 127 k-points) on 4 vCPUs (AMD EPYC).", "Our DFT code, r²SCAN DFPT Γ-point phonons, permittivity and Born charges with their ground state (3 atoms, 288 k-points, 288-point k-mesh for the density and further k-points of its own for the field's response): 17 s on 4 vCPUs (AMD EPYC).", "pydefect, finite-size charge corrections, 2 runs: 2 to 3 s each on 4 vCPUs (Intel Xeon)."]}}